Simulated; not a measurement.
{"formula": "HfB2", "space_group": "P6/mmm", "property": "relaxed structure and ground state", "method": {"name": "r²SCAN", "program": "ABINIT 10.8.3", "in_general": "The crystal is relaxed with density functional theory in ABINIT, a plane-wave PAW code, using r²SCAN, a meta-GGA functional, with spin. DFT starts from a learned potential's guess (PET-MAD or PET-OMat) where that lies near the starting structure, and from the starting structure too where the guess goes far. A few collinear magnetic orders are tried wherever a moment survives, and the relaxation keeps the starting symmetry unless such an order lowers it. All this is at 0 K, for perfectly ordered crystals, without zero-point energy, spin–orbit coupling, a Hubbard U or long-range dispersion forces. ABINIT's PAW files are the JTH set, which was made with PBE."}, "structure": {"cell": {"a": 3.136, "c": 3.482}, "sites": [["Hf", "1a", 0, 0, 0], ["B", "2d", "1/3", "2/3", 0.5]], "relaxed_in": "r²SCAN", "starting_structure": "a measured one from the Crystallography Open Database", "before_relaxation": {"space_group": "P6/mmm", "cell": {"a": 3.14, "c": 3.48}, "sites": [["Hf", "1a", 0, 0, 0], ["B", "2d", "1/3", "2/3", 0.5]]}}, "values": {"volume_Å3_per_atom": 9.89, "density_g_per_cm3": 11.2, "formation_energy_eV_per_atom": -1.081, "band_gap_eV": 0.0, "magnetic_order": "none"}, "measured": ["Measured at an unlisted temperature: a = 3.140 Å and c = 3.480 Å (Holleck, Journal of Nuclear Materials, 1967; COD 1510711). The relaxed volume is 0.2% smaller."], "notes_on_the_results": {"notes": ["Relaxed HfB₂: space group P6/mmm, 3 atoms in the primitive cell, 9.89 Å³ per atom, 11.20 g/cm³", "Neighbours: Hf has 12 B at 2.51 Å and 8 Hf (6 at 3.14 and 2 at 3.48 Å). B has 3 B at 1.81 Å and 6 Hf at 2.51 Å.", "Formation energy: −1.081 eV per atom, from hcp Hf (space group P6_3/mmc) and α-rhombohedral B (space group R-3m).", "Magnetism: no moments. No lower state came from starting with parallel spins.", "Band gap (r²SCAN): none, so it is a metal. Its electrons could fill whole bands, but these overlap the next by at least 1.48 eV. The density of states at the Fermi level, averaged over about 0.1 eV, is 0.09 per eV per atom."]}, "run_times": {"this_calculation": ["ABINIT, r²SCAN single point, 3 runs (3 atoms, light settings): from 25 s (6×6×6 k-mesh, spin-polarised) to 35 s (900 k-points, spin-polarised) on 16 vCPUs (AMD EPYC), summing to 85 s.", "The learned potential PET-OMat, finite-difference Hessian to precondition DFT's relaxation, 2 runs (3 atoms): 8 to 11 s each on 4 vCPUs.", "ABINIT, r²SCAN relaxation, 2 runs (3 atoms, 2 steps): 35 s (900 k-points) and 2.3 min (4,335 k-points) on 16 vCPUs (AMD EPYC).", "ABINIT, r²SCAN single point with band energies (3 atoms, 1,617 k-points, bands at 288 k-points): 41 s on 16 vCPUs (AMD EPYC).", "Together these used 81 vCPU-minutes."]}}